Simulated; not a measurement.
{"formula": "ZnCr2O4", "space_group": "P1", "property": "electric field gradients and quadrupole couplings", "method": {"name": "r²SCAN+U (U = 1 eV on Cr)", "program": "dft", "known_error": "In our tests on 74 crystals, none a known magnet or with a U, 83 quadrupole couplings lay typically 10% from the measured ones, but small ones can be far off, and in four salts with nearly degenerate d orbitals Fe's Mössbauer splittings were mostly 1.6 to 3 times too large."}, "notes": ["The gradients are for atoms at rest. Vzz is the tensor's principal value of largest size. A coupling is the size of eQVzz/h, for the isotope's tabulated quadrupole moment Q (Stone, IAEA, INDC(NDS)-0833, 2021). A site's number counts its element's sites in the structure's order.", "The gradients are those of the magnetic state, whose order, uneven filling of the orbitals or slight distortion can give a site a gradient or an asymmetry that the structure's symmetry forbids. Where it makes a site's atoms differ, the largest is given. An NQR line leaves out the hyperfine field of that order, which would split it.", "The remaining notes are on the crystal's structure and ground state.", "In our tests on oxides, the gap in r²SCAN with a U missed measured ones by 0.5 eV on average, and was about as often too wide as too narrow.", "r²SCAN+U can choose the wrong magnetic order, or give one to a crystal that really has none.", "With a U, an order of the d orbitals can distort a crystal far more than it really does."], "caution": "Some of these results are doubtful; see the notes after them.", "values": {"sites": {"Zn1": {"Vzz_1e21_V_per_m2": 1.51, "asymmetry": 0.94, "Vzz_axis": "along a", "isotope": "67Zn", "quadrupole_coupling_size_MHz": 4.46, "highest_NQR_line_MHz": 1.19}, "Zn2": {"Vzz_1e21_V_per_m2": 0.73, "asymmetry": 0.35, "Vzz_axis": "at 64° to its shortest bond (to O)", "isotope": "67Zn", "quadrupole_coupling_size_MHz": 2.15, "highest_NQR_line_MHz": 0.631}, "Zn3": {"Vzz_1e21_V_per_m2": 1.01, "asymmetry": 0.24, "Vzz_axis": "towards a neighbouring O", "isotope": "67Zn", "quadrupole_coupling_size_MHz": 2.97, "highest_NQR_line_MHz": 0.88}, "Zn4": {"Vzz_1e21_V_per_m2": 2.84, "asymmetry": 0.52, "Vzz_axis": "at 64° to its shortest bond (to O)", "isotope": "67Zn", "quadrupole_coupling_size_MHz": 8.37, "highest_NQR_line_MHz": 2.4}, "Zn5": {"Vzz_1e21_V_per_m2": -0.66, "asymmetry": 0.4, "Vzz_axis": "towards a neighbouring O", "isotope": "67Zn", "quadrupole_coupling_size_MHz": 1.95, "highest_NQR_line_MHz": 0.567}, "Zn6": {"Vzz_1e21_V_per_m2": 0.27, "asymmetry": 0.77, "Vzz_axis": "at 42° to its shortest bond (to O)", "isotope": "67Zn", "quadrupole_coupling_size_MHz": 0.806, "highest_NQR_line_MHz": 0.221}, "Cr1": {"Vzz_1e21_V_per_m2": 0.63, "asymmetry": 0.51, "isotope": "53Cr", "quadrupole_coupling_size_MHz": 2.29, "highest_NQR_line_MHz": 1.19}, "Cr2": {"Vzz_1e21_V_per_m2": -1.13, "asymmetry": 0.37, "isotope": "53Cr", "quadrupole_coupling_size_MHz": 4.11, "highest_NQR_line_MHz": 2.1}, "Cr3": {"Vzz_1e21_V_per_m2": 1.7, "asymmetry": 0.38, "isotope": "53Cr", "quadrupole_coupling_size_MHz": 6.18, "highest_NQR_line_MHz": 3.16}, "Cr4": {"Vzz_1e21_V_per_m2": -0.71, "asymmetry": 0.4, "isotope": "53Cr", "quadrupole_coupling_size_MHz": 2.56, "highest_NQR_line_MHz": 1.32}, "Cr5": {"Vzz_1e21_V_per_m2": -0.68, "asymmetry": 0.24, "isotope": "53Cr", "quadrupole_coupling_size_MHz": 2.48, "highest_NQR_line_MHz": 1.25}, "Cr6": {"Vzz_1e21_V_per_m2": -0.65, "asymmetry": 0.37, "isotope": "53Cr", "quadrupole_coupling_size_MHz": 2.35, "highest_NQR_line_MHz": 1.2}, "Cr7": {"Vzz_1e21_V_per_m2": -0.74, "asymmetry": 0.36, "isotope": "53Cr", "quadrupole_coupling_size_MHz": 2.67, "highest_NQR_line_MHz": 1.36}, "Cr8": {"Vzz_1e21_V_per_m2": 0.5, "asymmetry": 0.79, "isotope": "53Cr", "quadrupole_coupling_size_MHz": 1.82, "highest_NQR_line_MHz": 1.0}, "Cr9": {"Vzz_1e21_V_per_m2": -6.0, "asymmetry": 0.99, "isotope": "53Cr", "quadrupole_coupling_size_MHz": 21.8, "highest_NQR_line_MHz": 12.5}, "Cr10": {"Vzz_1e21_V_per_m2": 1.72, "asymmetry": 0.53, "isotope": "53Cr", "quadrupole_coupling_size_MHz": 6.26, "highest_NQR_line_MHz": 3.27}, "Cr11": {"Vzz_1e21_V_per_m2": 2.61, "asymmetry": 0.31, "isotope": "53Cr", "quadrupole_coupling_size_MHz": 9.47, "highest_NQR_line_MHz": 4.81}, "Cr12": {"Vzz_1e21_V_per_m2": -0.68, "asymmetry": 0.27, "isotope": "53Cr", "quadrupole_coupling_size_MHz": 2.48, "highest_NQR_line_MHz": 1.25}, "O1": {"Vzz_1e21_V_per_m2": 1.98, "asymmetry": 0.13, "isotope": "17O", "quadrupole_coupling_size_MHz": 1.22, "highest_NQR_line_MHz": 0.366}, "O2": {"Vzz_1e21_V_per_m2": 2.14, "asymmetry": 0.34, "isotope": "17O", "quadrupole_coupling_size_MHz": 1.32, "highest_NQR_line_MHz": 0.388}, "O3": {"Vzz_1e21_V_per_m2": 2.61, "asymmetry": 0.98, "isotope": "17O", "quadrupole_coupling_size_MHz": 1.62, "highest_NQR_line_MHz": 0.429}, "O4": {"Vzz_1e21_V_per_m2": 3.07, "asymmetry": 0.82, "isotope": "17O", "quadrupole_coupling_size_MHz": 1.9, "highest_NQR_line_MHz": 0.519}, "O5": {"Vzz_1e21_V_per_m2": 2.25, "asymmetry": 0.12, "isotope": "17O", "quadrupole_coupling_size_MHz": 1.39, "highest_NQR_line_MHz": 0.416}, "O6": {"Vzz_1e21_V_per_m2": 2.24, "asymmetry": 0.12, "isotope": "17O", "quadrupole_coupling_size_MHz": 1.38, "highest_NQR_line_MHz": 0.414}, "O7": {"Vzz_1e21_V_per_m2": 4.63, "asymmetry": 0.58, "isotope": "17O", "quadrupole_coupling_size_MHz": 2.87, "highest_NQR_line_MHz": 0.813}, "O8": {"Vzz_1e21_V_per_m2": 1.95, "asymmetry": 0.02, "isotope": "17O", "quadrupole_coupling_size_MHz": 1.21, "highest_NQR_line_MHz": 0.362}, "O9": {"Vzz_1e21_V_per_m2": 2.13, "asymmetry": 0.04, "isotope": "17O", "quadrupole_coupling_size_MHz": 1.32, "highest_NQR_line_MHz": 0.396}, "O10": {"Vzz_1e21_V_per_m2": 2.13, "asymmetry": 0.16, "isotope": "17O", "quadrupole_coupling_size_MHz": 1.32, "highest_NQR_line_MHz": 0.394}, "O11": {"Vzz_1e21_V_per_m2": 2.12, "asymmetry": 0.31, "isotope": "17O", "quadrupole_coupling_size_MHz": 1.31, "highest_NQR_line_MHz": 0.386}, "O12": {"Vzz_1e21_V_per_m2": 2.14, "asymmetry": 0.15, "isotope": "17O", "quadrupole_coupling_size_MHz": 1.32, "highest_NQR_line_MHz": 0.396}, "O13": {"Vzz_1e21_V_per_m2": 2.2, "asymmetry": 0.08, "isotope": "17O", "quadrupole_coupling_size_MHz": 1.36, "highest_NQR_line_MHz": 0.408}, "O14": {"Vzz_1e21_V_per_m2": 2.14, "asymmetry": 0.05, "isotope": "17O", "quadrupole_coupling_size_MHz": 1.32, "highest_NQR_line_MHz": 0.397}, "O15": {"Vzz_1e21_V_per_m2": 2.26, "asymmetry": 0.09, "isotope": "17O", "quadrupole_coupling_size_MHz": 1.4, "highest_NQR_line_MHz": 0.418}, "O16": {"Vzz_1e21_V_per_m2": 1.31, "asymmetry": 0.25, "isotope": "17O", "quadrupole_coupling_size_MHz": 0.81, "highest_NQR_line_MHz": 0.24}, "O17": {"Vzz_1e21_V_per_m2": 2.38, "asymmetry": 0.02, "isotope": "17O", "quadrupole_coupling_size_MHz": 1.47, "highest_NQR_line_MHz": 0.442}, "O18": {"Vzz_1e21_V_per_m2": 2.8, "asymmetry": 0.96, "isotope": "17O", "quadrupole_coupling_size_MHz": 1.74, "highest_NQR_line_MHz": 0.462}, "O19": {"Vzz_1e21_V_per_m2": 2.09, "asymmetry": 0.15, "isotope": "17O", "quadrupole_coupling_size_MHz": 1.3, "highest_NQR_line_MHz": 0.387}, "O20": {"Vzz_1e21_V_per_m2": 2.12, "asymmetry": 0.17, "isotope": "17O", "quadrupole_coupling_size_MHz": 1.31, "highest_NQR_line_MHz": 0.391}, "O21": {"Vzz_1e21_V_per_m2": 3.17, "asymmetry": 0.73, "isotope": "17O", "quadrupole_coupling_size_MHz": 1.96, "highest_NQR_line_MHz": 0.542}, "O22": {"Vzz_1e21_V_per_m2": 4.79, "asymmetry": 0.59, "isotope": "17O", "quadrupole_coupling_size_MHz": 2.97, "highest_NQR_line_MHz": 0.84}, "O23": {"Vzz_1e21_V_per_m2": 2.21, "asymmetry": 0.07, "isotope": "17O", "quadrupole_coupling_size_MHz": 1.37, "highest_NQR_line_MHz": 0.41}, "O24": {"Vzz_1e21_V_per_m2": 2.11, "asymmetry": 0.14, "isotope": "17O", "quadrupole_coupling_size_MHz": 1.3, "highest_NQR_line_MHz": 0.39}}}, "structure": {"cell": {"a": 5.883, "b": 5.886, "c": 14.503, "alpha": 89.4, "beta": 89.95, "gamma": 60.03}, "sites": [["Zn", "1a", 0, 0, 0], ["Zn", "1a", 0.0011, 0.9944, 0.6224], ["Zn", "1a", 0.3285, 0.3417, 0.2892], ["Zn", "1a", 0.3313, 0.3401, 0.0437], ["Zn", "1a", 0.6699, 0.6568, 0.7051], ["Zn", "1a", 0.9966, 0.0049, 0.3736], ["Cr", "1a", 0.1731, 0.153, 0.8291], ["Cr", "1a", 0.1742, 0.6515, 0.83], ["Cr", "1a", 0.3234, 0.8476, 0.1663], ["Cr", "1a", 0.3336, 0.3261, 0.6631], ["Cr", "1a", 0.4993, 0.4986, 0.4972], ["Cr", "1a", 0.5004, 0.9997, 0.4977], ["Cr", "1a", 0.6605, 0.6734, 0.3319], ["Cr", "1a", 0.6672, 0.1554, 0.8298], ["Cr", "1a", 0.6742, 0.6509, 0.9564], ["Cr", "1a", 0.8283, 0.845, 0.1662], ["Cr", "1a", 0.8294, 0.3442, 0.1659], ["Cr", "1a", 0.9982, 0.5008, 0.4982], ["O", "1a", 0.0028, 0.9881, 0.7588], ["O", "1a", 0.0341, 0.4742, 0.7512], ["O", "1a", 0.1459, 0.1684, 0.0885], ["O", "1a", 0.1516, 0.6966, 0.0907], ["O", "1a", 0.1809, 0.1778, 0.5769], ["O", "1a", 0.1829, 0.633, 0.5778], ["O", "1a", 0.3291, 0.8239, 0.9072], ["O", "1a", 0.3302, 0.3348, 0.426], ["O", "1a", 0.3364, 0.3204, 0.9032], ["O", "1a", 0.3594, 0.8215, 0.4197], ["O", "1a", 0.4883, 0.4732, 0.7501], ["O", "1a", 0.4891, 0.0195, 0.7501], ["O", "1a", 0.5098, 0.5252, 0.2451], ["O", "1a", 0.5103, 0.9791, 0.246], ["O", "1a", 0.6372, 0.1792, 0.5776], ["O", "1a", 0.6558, 0.6867, 0.0909], ["O", "1a", 0.6652, 0.6644, 0.5701], ["O", "1a", 0.688, 0.1673, 0.0895], ["O", "1a", 0.8166, 0.3662, 0.4188], ["O", "1a", 0.8172, 0.8203, 0.4189], ["O", "1a", 0.843, 0.3105, 0.9024], ["O", "1a", 0.8462, 0.8263, 0.9075], ["O", "1a", 0.963, 0.5261, 0.2464], ["O", "1a", 0.9931, 0.0114, 0.2384]], "relaxed_in": "r²SCAN+U (U = 1 eV on Cr)", "starting_structure": "a calculated one from the Materials Project"}, "ground_state": {"method": "r²SCAN+U", "program": "dft", "energy_above_hull_meV_per_atom": 54, "magnetic_order": "antiferromagnetic", "kind_of_order_is_decided_in_this_method": false}, "notes_on_the_results": {"notes": ["Where the asymmetry is near 1, Vzz's sign and axis say little.", "The remaining notes are on the crystal's structure and ground state.", "The crystal's structure is within 0.1 Å of space group Cm.", "The crystal's relaxation began in space group P3m1 with 42 atoms in the primitive cell, and didn't keep that symmetry.", "The crystal lies 54 meV per atom above another structure of this formula, a measured one (COD 9003703) in space group Fd-3m.", "The magnetic order is undecided, since the states that were compared may fill their orbitals differently.", "The electrons with a U may settle in several states, and this is the lowest that a search found in this cell."]}, "run_times": {"this_property": ["r²SCAN+U single point with electric field gradients (84 atoms, 72 k-points, spin-polarised): 21 min on 32 vCPUs (Intel Xeon)."]}}